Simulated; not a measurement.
{"formula": "(NH4)2SnP4O13", "space_group": "P-1", "property": "Mössbauer parameters", "of": {"nucleus": "119Sn"}, "method": {"name": "r²SCAN+rVV10", "program": "dft", "known_error": "In our tests its isomer shifts missed 27 measured ones by 0.12 mm/s on average, and its splittings were typically a quarter off, and too large for tin(II)."}, "notes": ["The parameters are for atoms at rest. Velocities are for the γ ray of 23.87 keV. The splitting has the sign of eQVzz, for the excited level's tabulated quadrupole moment Q of −132 mb (Stone, IAEA, INDC(NDS)-0833, 2021).", "The isomer shift is against CaSnO₃ or SnO₂, from the density at the nucleus by a straight line that is fitted to the measured shifts of 27 sites. How well it ranks similar crystals hasn't been tested.", "Spin–orbit coupling is left out, which can move the gradients at and beside Sn. In our tests it moved some heavy elements' by next to nothing, and Bi's in Bi₂Se₃ by over half.", "The remaining notes are on the crystal's structure and ground state.", "The gap in r²SCAN+rVV10 is typically 20 to 30% too narrow, by our tests."], "values": {"sites": {"Sn": {"isomer_shift_mm_per_s": -0.18, "quadrupole_splitting_mm_per_s": -0.4, "Vzz_1e21_V_per_m2": 4.84, "asymmetry": 0.21, "Vzz_axis": "at 55° to its shortest bond (to O)"}}}, "structure": {"cell": {"a": 5.07, "b": 7.996, "c": 14.896, "alpha": 83.94, "beta": 84.12, "gamma": 80.18}, "sites": [["N", "2i", 0.1869, 0.2314, -0.0041], ["N", "2i", 0.2388, 0.1613, 0.4687], ["H", "2i", 0.0055, 0.7176, 0.9802], ["H", "2i", 0.2062, 0.2401, 0.4111], ["H", "2i", 0.0683, 0.1804, 0.5131], ["H", "2i", 0.1983, 0.2199, 0.928], ["H", "2i", 0.2438, 0.1123, 0.0293], ["H", "2i", 0.3272, 0.3033, 0.0081], ["H", "2i", 0.2679, 0.0365, 0.4528], ["H", "2i", 0.4046, 0.1831, 0.4974], ["Sn", "2i", 0.0422, 0.4407, 0.7417], ["P", "2i", 0.1805, 0.8279, 0.7118], ["P", "2i", 0.1839, 0.9146, 0.1893], ["P", "2i", 0.3905, 0.7219, 0.3583], ["P", "2i", 0.4721, 0.5955, 0.8473], ["O", "2i", 0.0278, 0.2019, 0.8041], ["O", "2i", 0.0266, 0.1002, 0.207], ["O", "2i", 0.0585, 0.6816, 0.6826], ["O", "2i", 0.2471, 0.5765, 0.3394], ["O", "2i", 0.2224, 0.4597, 0.1575], ["O", "2i", 0.2409, 0.9584, 0.6398], ["O", "2i", 0.2866, 0.8048, 0.4428], ["O", "2i", 0.3416, 0.4498, 0.8205], ["O", "2i", 0.308, 0.343, 0.6424], ["O", "2i", 0.3587, 0.6635, 0.9342], ["O", "2i", 0.3502, 0.9298, 0.103], ["O", "2i", 0.3582, 0.8646, 0.2731], ["O", "2i", 0.4362, 0.7453, 0.7636]], "relaxed_in": "r²SCAN+rVV10", "starting_structure": "a calculated one from the Materials Project"}, "ground_state": {"method": "r²SCAN+rVV10", "program": "dft", "energy_above_hull_meV_per_atom": 0, "magnetic_order": "none"}, "notes_on_the_results": {"notes": ["By Löwdin's projections, Sn's valence shell holds 0.76 s and 1.39 p electrons, of which the p orbital along the axis of Vzz holds 0.45 electrons, and the two across it 0.47 each on average. These counts move charge from anions to cations, so they compare only between sites with like neighbours, and to about 0.03 electron. In our tests an imbalance of under 0.2 electron followed the gradient poorly. In a few test crystals an s electron was worth about +3.6 mm/s of shift, and a p electron −0.4."]}, "run_times": {"this_property": ["r²SCAN+rVV10 single point with electric field gradients (56 atoms, 80 k-points): 55 s on 16 vCPUs (AMD EPYC).", "r²SCAN+rVV10 single point (56 atoms, 80 k-points): 80 s on 16 vCPUs (AMD EPYC).", "Together these used 36 vCPU-minutes."]}}